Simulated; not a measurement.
{"formula": "ZnGa2S4", "space_group": "P-42m", "property": "point defect", "of": {"defect": "Zn vacancy"}, "method": {"name": "r²SCAN supercell at one k-point, searched from several starting structures in PBEsol, corrected for its size, and set against HSE06's band edges", "program": "VASP 6.6.1, with our DFT code for the band edges and the permittivity, and pydefect 0.10.1 for the correction", "known_error": "This sort of defect wasn't checked systematically, but donors' levels deeper than 0.1 eV were 0.4 eV from measured ones on average, and anion vacancies' 0.6 eV, and localised holes were up to 0.8 eV too deep; formation energies were 0.5 eV off for Schottky and Frenkel pairs, nearly all in halides, and a like calculation of neutral oxygen vacancies was 0.8 eV off."}, "notes": ["Charges from +2 to −2 were calculated, in a supercell of 56 atoms whose images lie 10.8 Å apart. There, at one mean-value k-point, away from Γ, VASP relaxed 25 defect structures with PBEsol, and then, with r²SCAN, the best at each charge that the defect held. A relaxation stops, often at its first step in the second functional, once it is predicted to gain under 4 meV more in the first or 8 meV in the second, and that gain is counted. One that runs out of steps may have up to 50 meV left. The size correction (after Kumagai and Oba) uses a static permittivity of 8.5 to 9.1 by axis.", "At a charge of 0 or above, the vacancy's holes can bond the anions around it in many ways. So further starting structures brought those anions together, or moved one towards the empty site. The most promising new structures, if any, were also relaxed in r²SCAN, and count where it finds them clearly lower. A still lower one isn't ruled out.", "The remaining notes are on the crystal's structure and ground state.", "A real form can lie above another if it is made at high pressure or temperature. DFT can also misrank two forms, as r²SCAN puts rutile above anatase, and hcp Co above bcc.", "The gap in r²SCAN is typically 20 to 30% too narrow, by our tests."], "caution": "Some of these results are doubtful; see the notes after them.", "structure": {"cell": {"a": 5.191, "c": 5.387}, "sites": [["Zn", "1a", 0, 0, 0], ["Ga", "2f", 0.5, 0, 0.5], ["S", "4n", 0.2621, 0.2621, 0.2453]], "relaxed_in": "r²SCAN", "starting_structure": "a calculated one from the Materials Project"}, "values": {"host_band_gap_eV": 3.17, "stable_charges": null, "transition_levels": [{"charges": "+2/0", "above_valence_band_eV": null, "below_conduction_band_eV": null}, {"charges": "0/-1", "above_valence_band_eV": null, "below_conduction_band_eV": null}, {"charges": "-1/-2", "above_valence_band_eV": 1.68, "below_conduction_band_eV": 1.5, "kind": "hole localised at the defect"}], "formation_energy_with_fermi_level_at_valence_band_top_eV": {"+2": -0.07, "0": 1.52, "-1": 2.71, "-2": 4.39}, "formation_energy_with_fermi_level_in_mid_gap_eV": 1.12, "growth_for_these_energies": {"favours_the_defect": "most", "chemical_potentials_from_elements_at_0_K_eV": {"Zn": -2.11}, "in_equilibrium_with": ["elemental S", "solid Ga₂S₃ from the Materials Project"]}, "opposite_growth": {"chemical_potentials_from_elements_at_0_K_eV": {"Zn": -0.86}, "in_equilibrium_with": ["solid ZnS from the Materials Project", "solid GaS from the Materials Project"], "adds_to_formation_energy_eV": 1.25}, "unpaired_electrons": {"+2": 0, "0": 0, "-1": 1, "-2": 0}, "capture_of_a_carrier": {"charge_before": -1, "captures": "electron", "zero_phonon_line_eV": 1.5, "relaxation_energy_eV": 0.63, "mean_phonon_energy_meV": 31, "huang_rhys_factor": 20.7, "classical_barrier_to_nonradiative_capture_eV": 0.29, "emission_peak_if_radiative_eV": 0.86, "emission_width_at_300_K_eV": 0.45}}, "ground_state": {"method": "r²SCAN", "program": "our DFT code", "energy_above_hull_meV_per_atom": 9, "magnetic_order": "none"}, "notes_on_the_results": {"notes": ["Aligned by the mean electrostatic potential, HSE06's valence-band top lies 0.42 eV below r²SCAN's, and its conduction-band bottom 0.21 eV above r²SCAN's, whose gap is 2.55 eV with the supercell's settings. Unless it is said below, a deep level stays put while those edges move, so its depth changes by that edge's shift.", "The level (0/−1) isn't settled, since if the localised hole comes out too deep, it comes out too near the valence band. The crossing (0/−2) doesn't depend on that, and lies 1.43 eV above the valence-band top. At the level (−1/−2) the hole is localised on a pair of S that were 3.69 Å apart. Its energy is taken from the orbital that it empties, in the distorted cell with that orbital filled, since r²SCAN would spread it out, and moves with the valence-band top from r²SCAN to HSE06.", "At a charge of −2, its 4 nearest S (at first 2.33 Å away) move about 0.05 Å inwards. At a charge of 0, its 4 nearest S (at first 2.33 Å away) move by up to 0.5 Å inwards, and two S have formed a bond of 2.09 Å. At a charge of +2, its 4 nearest S (at first 2.33 Å away) move about 0.45 Å inwards, and 4 atoms have between them formed 2 S–S bonds of 2.10 Å. At a charge of −1 the defect has the localised hole. It is shared by two S, which close from 3.69 to 3.08 Å and hold 41% of its orbital each.", "At a charge of −1 the defect can capture an electron from the conduction-band bottom, which frees 1.50 eV. The atoms then move, by 3.1 amu^½ Å in mass-weighted distance, and give 0.63 eV to phonons, so the emission peaks at 0.86 eV. Of that relaxation, 0.12 eV is the correction for the cell's size, mostly for the ions' polarisation beyond it. The motion and its forces are only those within the cell. By the forces that set off that motion, the phonons' mean energy is 31 meV, and so the Huang–Rhys factor is 21. That makes the band 0.33 eV wide at half its height in the cold, and 0.45 eV at 300 K. The two states' parabolas cross 0.29 eV up, which is the classical barrier to capture without light. Any error in HSE06's gap passes into these energies. Stiff modes rule the phonons' mean energy, so the Huang–Rhys factor is a lower bound. In our tests in GaN, this method's emission peaks were 0.15 to 0.9 eV too low.", "These further numbers aren't settled. A state at a charge of +1 isn't counted, since this method can't put a further, loosely held hole on the same footing as the trapped first one. If it is counted, then by r²SCAN's own states, at +2, +1, 0, −1 and −2, without the trapped one, (+2/+1) lies 0.71 eV above the valence-band top, and (+1/0) lies 0.88 eV above the valence-band top. With the Fermi level at (+2/0), the uncounted state at a charge of +1 lies 0.08 eV below the two that cross there. That leaves the list of stable charges and the level (+2/0) unsettled.", "The charge +1 came out stable among r²SCAN's own states, so the level that skips it may be false.", "These numbers aren't settled, and are only for information. The charges that came out stable are +2, 0, −1 and −2. Counted from the valence-band top, the runs put the level (+2/0) at 0.79 eV and the level (0/−1) at 1.19 eV.", "With the Fermi level less than 0.03 eV above the valence-band top, or less than 0.98 eV below the conduction-band bottom, its energy is below zero, so it would form until it had pushed the Fermi level back.", "The charge −1 is stable by only 0.24 eV, which is within this method's error, so it may not be stable at all. HSE06 often makes so wide a gap too narrow, by a few tenths of an eV or, in the widest, by over 2 eV, so levels may lie further from one edge or both than is given, and one just inside the true gap may be missed. The edges' error also passes into the formation energies of charged states, and of those with a shallow or localised carrier.", "The remaining notes are on the crystal's structure and ground state.", "The crystal lies 9 meV per atom above another structure of this formula, one from the Materials Project in space group I-4."]}, "run_times": {"this_property": ["Our DFT code, r²SCAN single point (7 atoms, 54 k-points): 8 s on 4 vCPUs (Intel Xeon).", "Our DFT code, HSE06 single point with band energies, 2 runs (7 atoms, 54 k-points): 19 s (bands at 1 k-point) and 43 s (bands at 4 k-points) on 16 vCPUs (Intel Xeon).", "Our DFT code, r²SCAN single point with band energies (7 atoms, 128 k-points, bands at 4 k-points): 9 s on 4 vCPUs (Intel Xeon).", "Our DFT code, r²SCAN DFPT Γ-point phonons, permittivity and Born charges with their ground state (7 atoms, 96 k-points, further k-points of its own for the field's response): 44 s on 4 vCPUs (AMD EPYC 9R45).", "pydefect, finite-size charge corrections, 28 runs: 2 to 6 s each on 4 vCPUs, summing to 70 s.", "Its runs, timed or not, include those on the perfect crystal, and any on an element, but not those behind its hull of competing phases."]}}